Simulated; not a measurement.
{"formula": "CdZnO2", "space_group": "Pna2_1", "property": "second-order optical susceptibility", "method": {"name": "r²SCAN perturbation theory to third order, for the electrons at low frequency with the ions held", "program": "The DFT code, with our own scripts for the figures over directions", "known_error": "The error of these figures isn't known, since our tests against measurement counted no such run."}, "notes": ["The response has local fields but no excitons, and keeps r²SCAN's own gap, which is about 0.5 eV on its k-mesh, though a mesh can miss the band edges.", "r²SCAN can make the gap of an oxide of Zn far too narrow and the electrons' response too large, as in our tests it made ZnO's d₃₃ three times what Zu et al. (arXiv:2304.14532) measured.", "The remaining notes are on the crystal's structure and ground state.", "The gap of an oxide of Zn, Cd, In or tetravalent Sn in r²SCAN is often half the real one."], "caution": "Some of these results are doubtful; see the notes after them.", "structure": {"cell": {"a": 5.896, "b": 6.891, "c": 5.452}, "sites": [["Cd", "4a", 0.0898, 0.1229, 0], ["Zn", "4a", 0.0765, 0.6266, 0.0028], ["O", "4a", 0.0614, 0.6076, 0.3634], ["O", "4a", 0.1004, 0.1423, 0.4069]], "relaxed_in": "r²SCAN", "starting_structure": "a calculated one from the Alexandria database"}, "values": {"powder_d_pm_per_V": null, "largest_d_with_pump_and_harmonic_polarised_alike_pm_per_V": null}, "ground_state": {"method": "r²SCAN", "program": "dft", "energy_above_hull_meV_per_atom": 41, "magnetic_order": "none"}, "notes_on_the_results": {"notes": ["This run failed a check, so its figures are only in these notes, as calculated, and aren't given as values. In r²SCAN the least direct gap is only 0.48 eV, under our limit of 0.7 eV, below which a response of third order depends strongly on the gap, and may not be converged.", "d = χ⁽²⁾/2 in pm/V, with x, y and z along a, b and c: d₃₃ = −87.4, d₃₁ = +53.6, d₃₂ = +45.8, and symmetry gives the rest.", "Kurtz and Perry's root mean square over orientations, as for a powder, is 51.9 pm/V. With the pump and its harmonic polarised alike, d reaches 87.4 pm/V, along c.", "The electrons' refractive index at low frequency is 2.414 for light polarised along a, 2.433 along b and 2.393 along c. Miller's ratio, the powder's d over the cube of the mean susceptibility of 4.83, is 0.462 pm/V. The run bounds its own numerical error at 0.23 pm/V in an entry of d.", "The remaining notes are on the crystal's structure and ground state.", "Learned potentials relaxed some other structures of this formula and put them higher, and DFT didn't calculate them, so one may still be lower."]}, "run_times": {"this_property": ["r²SCAN DFPT Raman tensors and χ⁽²⁾ with their ground state (16 atoms, 80 k-points, 720-point k-mesh for the density and further k-points of its own for the field's response): 16 min on 16 vCPUs (Intel Xeon)."]}}